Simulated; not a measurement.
{"formula": "FeSb(PO4)2", "space_group": "P2_1/m", "property": "electronic permittivity and Born charges", "method": {"name": "HSE06 perturbation theory, with the ions held, on the structure from r²SCAN+U+rVV10 (U = 2.5 eV on Fe), in its magnetic order and averaged over that order's domains", "program": "dft", "known_error": "In our tests of HSE06 on 15 magnetic insulators, beside four in which it gave no value or didn't finish, the electronic permittivity was typically 6% from the measured one, and no crystal's mean error was much over 10%, except in two compounds of Eu, whose values were 20 and 51% too high."}, "notes": ["The indices and the reflectance, at normal incidence, hold well below the gap and above the vibrations, and the polarisability is by Clausius and Mossotti's relation. A single permittivity is a mean over directions, and the single index and the reflectance follow from the mean electronic permittivity. The principal indices are listed lowest first, and the birefringence is their spread.", "Tensors have x along a and y in the plane of a and b, and a Born tensor is that of the atom at its site's listed position, with a row for each direction of the field. An element's sites are numbered in the structure's order.", "The structure's stability wasn't tested in HSE06.", "The values leave out spin–orbit coupling.", "The remaining notes are on the crystal's structure and ground state.", "In our tests on oxides, the gap in r²SCAN with a U missed measured ones by 0.5 eV on average, and was about as often too wide as too narrow.", "r²SCAN+U+rVV10 can choose the wrong magnetic order, or give one to a crystal that really has none."], "caution": "The crystal's structure or ground state is in some doubt; see the notes after the results.", "structure": {"cell": {"a": 4.86, "b": 6.319, "c": 9.874, "beta": 99.29}, "sites": [["Fe", "2e", 0.1522, 0.25, 0.2087], ["Sb", "2e", 0.2713, 0.25, 0.6723], ["P", "2e", 0.7583, 0.25, 0.3966], ["P", "2e", 0.854, 0.25, 0.8918], ["O", "2e", 0.1538, 0.25, 0.8553], ["O", "2e", 0.442, 0.25, 0.3724], ["O", "2e", 0.8603, 0.25, 0.5501], ["O", "2e", 0.8852, 0.25, 0.0479], ["O", "4f", 0.1166, 0.5678, 0.6798], ["O", "4f", 0.3025, 0.55, 0.1694]], "relaxed_in": "r²SCAN+U+rVV10 (U = 2.5 eV on Fe)", "starting_structure": "a calculated one from the Materials Project"}, "values": {"electronic_permittivity": 3.65, "refractive_index": 1.91, "principal_refractive_indices": [1.793, 1.948, 1.984], "birefringence": 0.191, "reflectance_below_the_gap": 0.098, "electronic_polarisability_Å3_per_formula_unit": 16.7, "electronic_permittivity_tensor": [[3.39, 0, 0.27], [0, 3.94, 0], [0.27, 0, 3.62]], "born_charges_e": [{"site": "Fe", "mean": 3.92, "tensor": [[3.34, 0, 0.48], [0, 4.4, 0], [0.69, 0, 4.01]]}, {"site": "Sb", "mean": 4.36, "tensor": [[4.28, 0, 0.6], [0, 5.11, 0], [1.0, 0, 3.69]]}, {"site": "P1", "mean": 3.92, "tensor": [[3.98, 0, 0.4], [0, 3.52, 0], [0.23, 0, 4.25]]}, {"site": "P2", "mean": 4.15, "tensor": [[3.36, 0, 0.58], [0, 4.11, 0], [-0.59, 0, 4.98]]}, {"site": "O1", "mean": -1.79, "tensor": [[-2.25, 0, 0.74], [0, -1.11, 0], [1.31, 0, -1.99]]}, {"site": "O2", "mean": -2.04, "tensor": [[-2.97, 0, -0.93], [0, -1.13, 0], [-0.82, 0, -2.03]]}, {"site": "O3", "mean": -2.03, "tensor": [[-2.1, 0, -1.0], [0, -1.01, 0], [-1.15, 0, -2.97]]}, {"site": "O4", "mean": -2.1, "tensor": [[-1.14, 0, -0.61], [0, -1.13, 0], [-0.58, 0, -4.02]]}, {"site": "O5", "mean": -2.11, "tensor": [[-1.63, 0.15, 0.48], [0.66, -3.33, 0.08], [0.4, 0.18, -1.37]]}, {"site": "O6", "mean": -2.08, "tensor": [[-1.62, -0.06, -0.61], [-0.14, -3.04, 0.38], [-0.44, 0.33, -1.58]]}]}, "ground_state": {"method": "r²SCAN+U+rVV10", "program": "dft", "energy_above_hull_meV_per_atom": 44, "magnetic_order": "antiferromagnetic"}, "notes_on_the_results": {"notes": ["The remaining notes are on the crystal's structure and ground state.", "The crystal's relaxation moved far from the starting structure.", "The crystal's strongest bonds, judged by their lengths, formed layers before its relaxation, and now form a three-dimensional network."]}, "run_times": {"this_property": ["HSE06 single point (48 atoms, 8 k-points, spin-polarised): 2.1 min on 16 vCPUs (Intel Xeon).", "HSE06 DFPT permittivity and Born charges with their ground state (48 atoms, 8 k-points, further k-points of its own for the field's response, spin-polarised): 22 min on 32 vCPUs (Intel Xeon).", "Together these used 12 vCPU-hours."]}}